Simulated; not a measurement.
{"material": "amorphous Fe₇₃Ni₁₄P₁₃", "nominal_atomic_percent": {"Fe": 73.0, "Ni": 14.0, "P": 13.0}, "how_its_cells_were_made": "The learned potential PET-OMat-S 1.0 cooled 4 melts of about 100 atoms (starting temperature 1500 to 1800 K) at 17 to 19 K/ps, with its pressure corrected to DFT's, to 45% of their starting temperature, and then to 300 K in a few ps. VASP, in r²SCAN at one k-point, with collinear spin from a ferromagnetic start, then relaxed each glass's atoms and volume at 0 K. So fast a quench leaves more disorder than a real glass has, and the composition may really crystallise or unmix.", "cell": "Number 2 of 4. One cell's values scatter about the glass's.", "atoms_in_the_cell": {"Fe": 75, "Ni": 14, "P": 14}, "structure": {"method": "A learned potential's quench, relaxed in r²SCAN by VASP.", "cubic_cell_side_angstrom": 10.663, "positions_angstrom": {"Fe": [[0.44, 1.68, 0.87], [6.23, 4.95, 9.08], [9.04, 8.99, 7.42], [1.36, 7.18, 4.87], [1.48, 5.36, 3.4], [6.2, 7.18, 10.39], [3.79, 4.68, 10.54], [10.37, 7.97, 0.53], [5.01, 9.28, 6.71], [5.52, 0.55, 8.64], [5.54, 6.16, 4.97], [5.19, 2.89, 7.38], [7.59, 8.43, 3.8], [1.31, 0.52, 7.22], [8.45, 4.9, 2.21], [5.38, 3.61, 5.07], [10.52, 2.11, 5.38], [0.18, 10.03, 5.36], [9.38, 2.05, 9.73], [6.17, 0.17, 4.48], [10.58, 10.0, 9.35], [8.77, 2.05, 1.69], [3.6, 7.33, 3.53], [2.57, 9.31, 5.91], [3.92, 10.08, 4.01], [9.39, 0.86, 7.27], [4.24, 4.89, 2.83], [3.75, 7.18, 6.21], [4.68, 2.77, 1.49], [5.96, 4.93, 0.97], [9.15, 10.42, 0.7], [7.16, 2.07, 5.81], [5.18, 2.84, 9.78], [1.66, 9.35, 3.48], [3.14, 5.0, 5.09], [1.64, 6.26, 9.93], [7.27, 7.92, 6.16], [5.65, 8.87, 2.44], [5.25, 0.53, 2.2], [3.5, 9.36, 1.5], [0.46, 2.9, 7.64], [9.91, 7.02, 2.79], [7.19, 4.86, 6.66], [8.95, 4.51, 8.75], [2.03, 0.83, 4.76], [5.64, 6.97, 7.66], [7.6, 3.55, 0.02], [7.99, 8.09, 1.51], [8.02, 0.09, 9.18], [3.17, 1.86, 8.34], [2.62, 0.86, 2.21], [4.02, 2.14, 3.82], [2.95, 4.27, 8.21], [2.33, 10.6, 9.99], [2.58, 2.73, 6.19], [7.64, 10.61, 2.49], [7.05, 10.65, 6.89], [4.4, 8.88, 9.6], [8.59, 10.37, 5.02], [1.06, 3.85, 10.0], [6.61, 2.56, 2.93], [0.94, 9.97, 1.23], [10.33, 7.21, 8.77], [8.52, 6.04, 0.06], [8.48, 8.47, 9.88], [0.03, 0.82, 3.15], [8.43, 3.77, 4.69], [6.41, 9.68, 0.26], [9.63, 7.98, 5.06], [6.63, 8.9, 8.48], [2.8, 2.35, 10.6], [9.47, 6.09, 6.64], [4.04, 7.02, 0.89], [1.66, 7.47, 2.0], [7.32, 2.39, 8.41]], "Ni": [[4.4, 0.98, 6.06], [8.01, 6.2, 4.46], [7.9, 6.72, 8.36], [1.77, 6.52, 7.25], [2.24, 3.34, 2.03], [9.78, 9.32, 2.88], [0.84, 4.62, 5.83], [0.15, 5.54, 1.14], [3.82, 6.56, 8.98], [6.2, 6.65, 2.52], [4.43, 0.65, 0.06], [6.83, 1.34, 0.32], [2.13, 8.58, 8.41], [10.45, 3.48, 3.03]], "P": [[1.69, 3.09, 4.13], [6.57, 4.74, 3.51], [8.94, 3.17, 6.88], [8.6, 1.68, 3.89], [0.5, 5.07, 8.13], [0.55, 8.37, 6.87], [0.96, 1.57, 9.31], [2.34, 5.4, 1.36], [9.8, 3.75, 0.67], [3.41, 10.34, 7.86], [2.08, 8.4, 10.58], [4.74, 5.06, 6.89], [10.06, 5.41, 4.36], [5.42, 8.42, 4.69]]}}, "density": {"method": "The volume that VASP's r²SCAN gave after the learned potential's quench.", "known_error": "Against 31 measured amorphous metals it was 3% high on average, and its root-mean-square error in a change was 9%.", "g_per_cm3": 7.46}}